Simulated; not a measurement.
{"formula": "CoRh2F11", "space_group": "Iba2", "property": "orbital make-up of the electronic states", "method": {"name": "r²SCAN+U+rVV10 (U = 2.3 eV on Co), with Löwdin's projections of the states", "program": "our DFT code", "known_error": "In our tests on eleven compounds of Cr to Ni, VASP's U, which acts on other orbitals than our DFT code's, gave the d states 1 to 9 points more of the valence edge, in one made the lowest empty state another band's, and moved the d states' centre up by up to 0.4 eV and the anion's p down by up to 0.6 in the five where those were compared, while another choice of orbitals often changes a share by 10 to 60% of itself."}, "notes": ["Our DFT code projects the states on free atoms' orbitals, made orthogonal by Löwdin's method, and our own script averages over energy, so counts and shares are approximate.", "A shell's centre is the mean energy of the middle 80% of its filled states, over all its element's atoms, and its marks are the means around their 10% and 90% points. Its count includes its share of the bonds, so a formally empty shell has one too.", "What a shell has below the lowest energy that is counted, as in the 2s bands of N, O and F, is left out, so its count can be short.", "Energies are from the Fermi level, and states are counted down to −12 eV. A shell may have gaps between its marks, so its centre is a mean and needn't be a level. Weight in a distant band can pull a mark far out, and the centre too.", "The U lowers the filled states of the shell that it acts on and raises the empty ones, so these figures depend on its size.", "Densities of states are of both spins, and are converged to about 5%, except beside narrow peaks and in dips. Those at the Fermi level are averaged over about 0.1 eV, so beside a steep edge they take in its tail.", "The rest of the states lies in shells that aren't named, such as most elements' outer s, or in no orbital, as between the atoms. Most metals' empty p shells aren't projected on, so their neighbours' counts and shares take in part of that weight.", "The remaining notes are on the crystal's structure and ground state.", "r²SCAN+U+rVV10 can choose the wrong magnetic order, or give one to a crystal that really has none.", "With a U, an order of the d orbitals can distort a crystal far more than it really does."], "caution": "The crystal's structure or ground state is in some doubt; see the notes after the results.", "structure": {"cell": {"a": 8.362, "b": 8.615, "c": 9.495}, "sites": [["Co", "4a", 0, 0, 0], ["Rh", "8c", 0.1772, 0.3453, 0.2329], ["F", "4b", 0, 0.5, 0.1993], ["F", "8c", 0.0589, 0.2, 0.1168], ["F", "8c", 0.0764, 0.2851, 0.3957], ["F", "8c", 0.1651, 0.0351, 0.8391], ["F", "8c", 0.1779, 0.3073, 0.752], ["F", "8c", 0.2213, 0.0754, 0.5699]], "relaxed_in": "r²SCAN+U+rVV10 (U = 2.3 eV on Co)", "starting_structure": "a calculated one from the Alexandria database"}, "values": {"filled_shells": {"Co 3d": {"electrons_per_atom": 7.0, "centre_eV": -3.02, "lower_mark_eV": -5.8, "upper_mark_eV": -0.9}, "Rh 4d": {"electrons_per_atom": 6.5, "centre_eV": -3.95, "lower_mark_eV": -7.0, "upper_mark_eV": -0.4}, "F 2p": {"electrons_per_atom": 5.5, "centre_eV": -3.78, "lower_mark_eV": -6.4, "upper_mark_eV": -1.7}}, "states_at_the_fermi_level_per_eV_per_atom": 0.57, "mean_states_per_eV_per_atom_in_ranges_from_the_fermi_level": {"−1.5 to 0 eV": 0.52, "−0.3 to 0 eV": 0.47, "0 to 0.3 eV": 0.23, "0 to 1.5 eV": 0.14}, "shares_at_the_fermi_level_percent": {"Rh 4d": 54, "F 2p": 40, "Co 3d": 4, "the rest": 2}, "states_at_the_fermi_level_per_eV_per_atom_of_its_element": {"Co 3d": 0.29, "Rh 4d": 2.18, "F 2p": 0.29}}, "ground_state": {"method": "r²SCAN+U+rVV10", "program": "our DFT code", "energy_above_hull_meV_per_atom": 114, "magnetic_order": "ferromagnetic"}, "notes_on_the_results": {"notes": ["Within 1.5 eV of the Fermi level the density of states, per eV and atom and averaged over about 0.1 eV, is highest (1.07) at −0.90 eV. It stays above half of that from −1.03 to −0.63 eV. Unaveraged, it is under 0.002, as in a gap or a very light band, from about +0.68 to +1.63 eV.", "The remaining notes are on the crystal's structure and ground state.", "The crystal's relaxation began in space group Ibam with 28 atoms in the primitive cell, and didn't keep that symmetry.", "The electrons with a U may settle in several states, and this is the lowest that a search found in this cell.", "The crystal comes out as a metal with its U, which suits insulators: a U favours moments, and an order of charges or orbitals that would open a gap can be missed.", "The ground state leaves out spin–orbit coupling, which is strong on Rh, and can change or remove the moments, and with them the order and any gap."]}, "run_times": {"this_property": ["Our DFT code, r²SCAN+U+rVV10 single point with density of states (56 atoms, 80 k-points, 448-point k-mesh for the density of states, spin-polarised): 14 min on 16 vCPUs (AMD EPYC)."]}}